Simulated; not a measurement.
{"formula": "HfNb2Ge", "space_group": "Cmcm", "property": "orbital make-up of the electronic states", "method": {"name": "r²SCAN, with Löwdin's projections of the states", "program": "our DFT code", "known_error": "In our tests on 61 crystals, our DFT code and VASP agreed within 0.05 eV on a centre and 1 point on a share nine times in ten, but another choice of orbitals often changes a share by 10 to 60% of itself, and typically moves a centre by 0.1 eV, or by 0.3 for an early metal's d and 0.7 for a metal's p."}, "notes": ["Our DFT code projects the states on free atoms' orbitals, made orthogonal by Löwdin's method, and our own script averages over energy, so counts and shares are approximate.", "A shell's centre is the mean energy of the middle 80% of its filled states, over all its element's atoms, and its marks are the means around their 10% and 90% points. Its count includes its share of the bonds, so a formally empty shell has one too.", "Energies are from the Fermi level, and states are counted down to −17 eV. A shell may have gaps between its marks, so its centre is a mean and needn't be a level. Weight in a distant band can pull a mark far out, and the centre too.", "Densities of states are of both spins, and are converged to about 5%, except beside narrow peaks and in dips. Those at the Fermi level are averaged over about 0.1 eV, so beside a steep edge they take in its tail.", "The rest of the states lies in shells that aren't named, such as most elements' outer s, or in no orbital, as between the atoms. Most metals' empty p shells aren't projected on, so their neighbours' counts and shares take in part of that weight.", "These states are calculated without spin–orbit coupling, which would split Hf 5d."], "structure": {"cell": {"a": 3.637, "b": 19.805, "c": 4.052}, "sites": [["Hf", "4c", 0, 0.1959, 0.25], ["Nb", "4c", 0, 0.5658, 0.25], ["Nb", "4c", 0, 0.9403, 0.25], ["Ge", "4c", 0, 0.3359, 0.25]], "relaxed_in": "r²SCAN", "starting_structure": "a calculated one from the Alexandria database"}, "values": {"filled_shells": {"Hf 5d": {"electrons_per_atom": 3.0, "centre_eV": -2.14, "lower_mark_eV": -6.4, "upper_mark_eV": -0.4}, "Nb 4d": {"electrons_per_atom": 4.3, "centre_eV": -1.96, "lower_mark_eV": -3.9, "upper_mark_eV": -0.5}, "Ge 4s": {"electrons_per_atom": 1.3, "centre_eV": -9.34, "lower_mark_eV": -10.2, "upper_mark_eV": -6.2}, "Ge 4p": {"electrons_per_atom": 3.0, "centre_eV": -3.23, "lower_mark_eV": -5.1, "upper_mark_eV": -1.4}}, "states_at_the_fermi_level_per_eV_per_atom": 0.54, "mean_states_per_eV_per_atom_in_ranges_from_the_fermi_level": {"−1.5 to 0 eV": 0.84, "−0.3 to 0 eV": 0.61, "0 to 0.3 eV": 0.57, "0 to 1.5 eV": 0.5}, "shares_at_the_fermi_level_percent": {"Nb 4d": 56, "Hf 5d": 26, "Ge 4p": 5, "the rest": 13}, "states_at_the_fermi_level_per_eV_per_atom_of_its_element": {"Hf 5d": 0.57, "Nb 4d": 0.61, "Ge 4s": 0.009, "Ge 4p": 0.12}}, "ground_state": {"method": "r²SCAN", "program": "our DFT code", "energy_above_hull_meV_per_atom": 32, "magnetic_order": "none"}, "notes_on_the_results": {"notes": ["Within 1.5 eV of the Fermi level the density of states, per eV and atom and averaged over about 0.1 eV, is highest (1.20) at the lower end of that range. Within 1.5 eV of the Fermi level it is lowest (0.35) at +0.80 eV."]}, "run_times": {"this_property": ["Our DFT code, r²SCAN single point with density of states (8 atoms, 900 k-points, 5,184-point k-mesh for the density of states): 79 s on 16 vCPUs (Intel Xeon)."]}}